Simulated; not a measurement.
{"formula": "YZnSn2", "space_group": "P4/nmm", "property": "Bader charges", "method": {"name": "r²SCAN, with Bader's analysis of the density", "program": "our DFT code", "known_error": "In our tests on over 100 crystals, our DFT code's and VASP's mean charges of an element differed by 0.01 e in the median, and by about 0.3 e at most, in perchlorates, where our DFT code's match a calculation with all the electrons."}, "notes": ["Sites are numbered by element in the order of the structure's list, and are given only where an element's atoms differ by 0.05 e or more.", "A Bader charge is not an oxidation state: in a salt it's usually smaller, and in an alloy it also counts how the atoms share the space.", "Our own script averages the atoms' charges, and gives any maximum of the density on a bond between two like atoms of a non-metal or metalloid to those atoms.", "Electrons between the atoms, as in an electride, count as an atom's unless the density has a maximum there.", "The values leave out spin–orbit coupling.", "The remaining notes are on the crystal's structure and ground state.", "r²SCAN puts grey tin, the reference for Sn, about 0.1 eV per atom too far below white tin, the metal (against the real difference in Mehl et al., arXiv:2010.07168). So a metal's formation energy can be about 0.1 eV too high for each Sn atom, as our fit to measured intermetallics also finds, with a wide scatter. That changes its energy above the hull only where elemental Sn is a competing phase."], "values": {"mean_charges_e": {"Y": 1.55, "Zn": -0.19, "Sn": -0.68}, "charges_of_unlike_sites_e": {"Sn1": -0.59, "Sn2": -0.77}, "mean_basin_volumes_Å3": {"Y": 16.8, "Zn": 17.8, "Sn": 29.2}}, "structure": {"origin_choice": 2, "cell": {"a": 4.334, "c": 9.9}, "sites": [["Y", "2c", 0.25, 0.25, 0.2497], ["Zn", "2a", 0.75, 0.25, 0], ["Sn", "2b", 0.75, 0.25, 0.5], ["Sn", "2c", 0.25, 0.25, 0.8224]], "relaxed_in": "r²SCAN", "starting_structure": "a calculated one from the Materials Project"}, "ground_state": {"method": "r²SCAN", "program": "our DFT code", "energy_above_hull_meV_per_atom": 32, "magnetic_order": "none"}, "run_times": {"this_property": ["Our DFT code, r²SCAN single point with Bader charges (8 atoms, 486 k-points): 10 s on 4 vCPUs (AMD EPYC)."]}}